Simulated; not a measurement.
{"formula": "La3AgZn2", "space_group": "P4/mmm", "property": "optical response and colour of a metal", "method": {"name": "r²SCAN", "program": "dft", "known_error": "In our tests on 21 metals, its reflectance near 633 nm missed the measured one by 4 percentage points in the median, but by 19 to 28 in copper, TiN and AuAl₂, and in an earlier test by 38 in VN."}, "notes": ["The spectrum is that of independent particles, without local fields or spin–orbit coupling. The free electrons' damping isn't calculated, but taken as 0.1 eV. The transitions between bands are smeared by 0.1 eV, and their lifetimes, which would smooth peaks and dips, are left out.", "A reflectance is a flat surface's at normal incidence, and the colour is that of its mirror reflection in daylight. They and ε are means over polarisations. The film is free-standing and has that mean ε, and the sunlight is AM1.5G. The sphere is far smaller than the wavelength, and a value for a range is a mean over photon energy. The dip is the lowest clear local minimum from 390 to 750 nm, and its place is only rough.", "These are the figures of the magnetic order that is given, and can change much with that order. The plasma energy and colour can be far off if the moments are false. r²SCAN misplaces the f levels of La, so the transitions from or to them are unreliable.", "The lowest plasmon is taken as the first energy at which ε₁ rises through zero with an ε₂ under 2, or under 5 if that zero is sharp. The strongest peak of energy loss can lie far higher. Over 8 eV ε₁ often grazes zero, so the plasmon can be many eV wide, and another zero could have counted. Its energy hasn't been tested against measurement."], "caution": "The crystal's structure or ground state is in some doubt; see the notes after the results.", "structure": {"cell": {"a": 3.789, "c": 11.225}, "sites": [["La", "1a", 0, 0, 0], ["La", "2g", 0, 0, 0.3249], ["Ag", "1d", 0.5, 0.5, 0.5], ["Zn", "2h", 0.5, 0.5, 0.1611]], "relaxed_in": "r²SCAN", "starting_structure": "a calculated one from the Alexandria database"}, "values": {"unscreened_plasma_energy_of_free_electrons_eV": 3.82, "least_unscreened_plasma_energy_over_polarisations_eV": 3.17, "polarisation_of_plasmon_and_onset": "across c", "lowest_plasmon_eV": 11.51, "interband_onset_eV": null, "reflectance_percent": {"450 nm": 59, "550 nm": 58, "633 nm": 59, "650 nm": 60}, "permittivity_at_633_nm": {"ε1": -5.7, "ε2": 17}, "dip_in_reflectance": {"wavelength_nm": 570, "reflectance_percent": 57}, "interband_ε2": {"0.5 eV": 62, "0.75 eV": 47, "1 eV": 32, "1.25 eV": 30, "1.5 eV": 27, "2 eV": 17, "3 eV": 8.0, "5 eV": 6.6}, "plasmonic_quality_−ε1/ε2_at_633_nm": 0.34, "colour_CIELAB": {"L*": 81, "a*": -2, "b*": 0, "C*": 2}, "sunlight_absorbed_by_an_opaque_piece_percent": 38, "daylight_through_a_10_nm_film_percent": 26, "width_of_hyperbolic_range_eV": 0.0, "absorption_of_a_small_sphere_in_water_um2_per_um3": {"400 to 700 nm": 22, "700 to 1350 nm": 5.2}, "mean_interband_ε2_from_800_to_2500_nm": 38}, "ground_state": {"method": "r²SCAN", "program": "dft", "energy_above_hull_meV_per_atom": 0, "magnetic_order": "ferromagnetic", "kind_of_order_is_decided_in_this_method": false}, "notes_on_the_results": {"notes": ["The free electrons' plasma energy is 3.82 eV (4.1 across c and 3.2 along c). The plasmon is given for light polarised across c, where the crystal conducts best. That polarisation's ε₁ first rises through zero at 4.89 eV, but with an ε₂ of 5.1 that is too damped to count as a plasmon. The lowest zero that is sharp, or has little loss, is the plasmon at 11.51 eV.", "Up to 8 eV, the mean ε₂ of the transitions between bands has a local peak of 7.2 at 5.1 eV. For light polarised across c, the ε₂ of the transitions between bands is already over 1 at 0.3 eV, the lowest energy that is looked at, so no onset is given. A clear window, in which it stays under 1 just above the plasmon, is looked for only where the plasmon lies under 5 eV.", "At 633 nm, depending on the polarisation, it reflects 57% across c and 62% along c, a contrast of 5 points.", "Between 0.5 and 5 eV, a small sphere of it in water absorbs with its most prominent peak at 4.76 eV, where its cross-section for each volume is 78 μm² per μm³ and ε is −1.0 + 5.2i. The sphere's plasmon needs ε₁ near −3.5 and a small ε₂.", "From 4.89 eV to 5.08 eV, ε₁ is negative for one polarisation and positive for another, and that is the widest of several such stretches. But to count as hyperbolic it has to be larger in size than ε₂ in both, and no such range is 0.05 eV wide. Within that stretch it comes nearest at 5.00 eV, where ε is 0.66 + 6.2i across c and −1.0 + 7.5i along c.", "The remaining notes are on the crystal's structure and ground state.", "The magnetic order is undecided, since the lowest states are too close to rank with confidence. DFT often gives a metal weak moments that the real one lacks, so this one's may not be real."]}, "run_times": {"this_property": ["r²SCAN single point with independent-particle optics (6 atoms, 588 k-points, 147-point k-mesh for the optics, 122 bands, k·p interpolation between the k-points, spin-polarised): 2.0 min on 4 vCPUs (AMD EPYC)."]}}